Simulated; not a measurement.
{"formula": "Ag2GaAlTe4", "space_group": "I-4", "property": "Seebeck coefficient against doping and temperature", "of": {"carriers": "holes"}, "method": {"name": "Boltzmann equation at a constant relaxation time, on HSE06's bands with spin–orbit coupling, as our own script fitted them to its levels and r²SCAN's", "program": "The DFT code and BoltzTraP2 26.3.1"}, "notes": ["BoltzTraP2 interpolated the bands from 245 k-points that symmetry leaves distinct, and misses further points near the edges by about 1 meV.", "Each mass is that of one parabolic band with as many holes and the same conductivity or Seebeck coefficient.", "The values without an axis are for grains of all orientations side by side.", "While one sign of carrier conducts, the coefficient depends on how the relaxation time changes with energy, and not on its length. The second set of values has scattering in proportion to the density of states, which in doped crystals missed measurements by more, nearly always falling short, and sometimes had the wrong sign.", "Doping only moves the Fermi level in the static crystal's bands, which is crude at 10²¹ per cm³. Phonon drag and polarons are left out, and whether the crystal can be so doped or so heated isn't calculated.", "The remaining notes are on the crystal's structure and ground state.", "r²SCAN+rVV10 puts Cu's and Ag's filled d levels too high, so such a compound's gap is typically 0.6 to 1.1 eV too narrow, and can close.", "With spin–orbit coupling a gap in r²SCAN+rVV10 is usually too narrow, so it needn't be nearer the real one than the gap without."], "caution": "Some of these results are doubtful; see the notes after them.", "values": {"net_doping_per_cm3": [1e+18, 1e+19, 1e+20, 1e+21], "seebeck_coefficient_microvolt_per_K": {"300 K": [389, 211, 102, 33], "600 K": [534, 341, 178, 65], "900 K": [614, 417, 235, 93]}, "seebeck_coefficient_with_scattering_by_density_of_states_microvolt_per_K": {"300 K": [299, 122, 41, 5], "600 K": [421, 231, 89, 13], "900 K": [500, 305, 136, 24]}, "seebeck_coefficient_by_axis_microvolt_per_K": {"a": {"300 K": [411, 230, 107, 32], "600 K": [547, 353, 182, 63], "900 K": [619, 422, 236, 90]}, "c": {"300 K": [364, 187, 92, 34], "600 K": [512, 321, 170, 69], "900 K": [603, 408, 231, 100]}}, "conductivity_over_relaxation_time_1e18_per_ohm_m_s": {"300 K": [0.065, 0.6, 5.0, 39], "600 K": [0.053, 0.52, 4.8, 38], "900 K": [0.047, 0.47, 4.4, 35]}, "conductivity_over_relaxation_time_by_axis_1e18_per_ohm_m_s": {"a": {"300 K": [0.052, 0.51, 5.0, 39], "600 K": [0.049, 0.49, 4.8, 37], "900 K": [0.046, 0.46, 4.4, 35]}, "c": {"300 K": [0.09, 0.78, 5.1, 39], "600 K": [0.06, 0.58, 4.9, 38], "900 K": [0.049, 0.49, 4.5, 35]}}, "undoped_seebeck_coefficient_microvolt_per_K": {"900 K": -389}, "undoped_seebeck_coefficient_with_scattering_by_density_of_states_microvolt_per_K": {"900 K": -771}, "undoped_seebeck_coefficient_by_axis_microvolt_per_K": {"a": {"900 K": -409}, "c": {"900 K": -349}}, "undoped_conductivity_over_relaxation_time_1e18_per_ohm_m_s": {"900 K": 0.00038}, "undoped_conductivity_over_relaxation_time_by_axis_1e18_per_ohm_m_s": {"a": {"900 K": 0.00039}, "c": {"900 K": 0.00038}}, "undoped_carriers_of_each_sign_per_cm3": {"900 K": 2300000000000000.0}, "fermi_level_below_the_valence_band_top_eV": {"300 K": [-0.05, 0.02, 0.13, 0.39], "600 K": [-0.17, -0.05, 0.1, 0.37], "900 K": [-0.33, -0.15, 0.05, 0.35]}, "conductivity_mass_in_electron_masses": {"300 K": [0.44, 0.47, 0.56, 0.72], "600 K": [0.53, 0.54, 0.59, 0.75], "900 K": [0.6, 0.6, 0.63, 0.81]}, "seebeck_mass_in_electron_masses": {"300 K": [0.44, 0.49, 0.79, 1.1], "600 K": [0.68, 0.71, 0.85, 1.1], "900 K": [0.85, 0.86, 0.93, 1.1]}, "highest_power_factor_over_relaxation_time_1e10_W_per_m_K2_s": {"300 K": 5.7, "600 K": 18, "900 K": 33}, "doping_at_that_power_factor_per_cm3": {"300 K": 2e+20, "600 K": 4e+20, "900 K": 5e+20}, "seebeck_coefficient_at_that_power_factor_microvolt_per_K": {"300 K": 75, "600 K": 109, "900 K": 132}, "with_a_coefficient_of_at_least_100_microvolt_per_K": {"highest_power_factor_over_relaxation_time_1e10_W_per_m_K2_s": {"300 K": 5.2}, "doping_at_that_power_factor_per_cm3": {"300 K": 1e+20}, "seebeck_coefficient_at_that_power_factor_microvolt_per_K": {"300 K": 100}}, "gap_of_these_bands_eV": 1.46}, "structure": {"cell": {"a": 6.339, "c": 12.021}, "sites": [["Ag", "2a", 0, 0, 0], ["Ag", "2c", 0, 0.5, 0.25], ["Ga", "2b", 0, 0, 0.5], ["Al", "2d", 0, 0.5, 0.75], ["Te", "8g", 0.2305, 0.25, 0.6254]], "relaxed_in": "r²SCAN+rVV10", "starting_structure": "a calculated one from the Open Quantum Materials Database"}, "ground_state": {"method": "r²SCAN+rVV10", "program": "dft", "energy_above_hull_meV_per_atom": 1, "magnetic_order": "none"}, "notes_on_the_results": {"notes": ["The bands are r²SCAN's, corrected by a fit to HSE06's own levels at 35 k-points. Near the edges the fit misses a point that is left out of it by about 2 meV, on average.", "The bands have a gap of 1.46 eV, against a gap of 1.05 eV in r²SCAN with spin–orbit coupling.", "Within 0.3 eV of their top, the valence bands have maxima at Γ (one valley) and at Γ (one valley, 0.13 eV lower).", "The undoped values hang on the gap, and the coefficient above all on the assumption that electrons and holes have the same relaxation time. At 900 K they hold only for a perfect crystal, since a real one's defects can outnumber so few carriers. At 300 and 600 K the gap is too wide for the sums to give them.", "The highest power factor is sought among the dopings of 10¹⁷ to 10²¹ per cm³ that give the coefficient the carriers' own sign, and leave the Fermi level within 0.5 eV of the gap. At 300 K its coefficient is under 100 μV/K in size, so the carriers' own conduction of heat would leave a poor thermoelectric."], "on_the_method": {"known_error": "In our only tests with gaps over 1 eV in r²SCAN, on three oxides and TiCoSb, whose gaps reach 2.2 eV, it fell short of all 14 measured coefficients, typically by a third."}}, "run_times": {"this_property": ["r²SCAN single point, 2 runs (8 atoms): 11 s (36 k-points) and 14 s (144 k-points) on 4 vCPUs.", "r²SCAN single point with band energies, 2 runs (8 atoms, 36 k-points): 11 s (bands at 18 k-points) and 19 s (bands at 62 k-points) on 4 vCPUs (AMD EPYC).", "r²SCAN+SOC single point with band energies, 4 runs (8 atoms, 36 k-points): from 18 s (bands at 24 k-points) to 55 s (bands at 113 k-points) on 16 vCPUs (AMD EPYC), summing to 2.4 min.", "r²SCAN+SOC single point with band energies (8 atoms, 36 k-points, bands at 5 k-points): 19 s on 4 vCPUs (AMD EPYC).", "Gaussian-process model of a hybrid's correction to the bands, 3 runs: 1 to 2 s each on 4 vCPUs (AMD EPYC), summing to 4 s.", "HSE06+SOC single point with band energies, 2 runs (8 atoms, 16 k-points, light settings): 3.9 min (bands at 12 k-points) and 4.4 min (bands at 18 k-points) on 16 vCPUs (AMD EPYC).", "BoltzTraP2, band interpolation and Boltzmann transport (8 atoms, 10 bands, 245 irreducible k-points): 7 s on 4 vCPUs (AMD EPYC).", "BoltzTraP2, band interpolation and search for valleys (8 atoms, 10 bands, 245 irreducible k-points): 5 s on 4 vCPUs (AMD EPYC).", "Together these used 2.9 vCPU-hours."]}}